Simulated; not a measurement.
{"formula": "Y3RhPt2In3", "space_group": "P-62m", "property": "Bader charges", "method": {"name": "r²SCAN, with Bader's analysis of the density", "program": "our DFT code", "known_error": "In our tests on over 100 crystals, our DFT code's and VASP's mean charges of an element differed by 0.01 e in the median, and by about 0.3 e at most, in perchlorates, where our DFT code's match a calculation with all the electrons."}, "notes": ["A Bader charge is not an oxidation state: in a salt it's usually smaller, and in an alloy it also counts how the atoms share the space.", "Our own script averages the atoms' charges, and gives any maximum of the density on a bond between two like atoms of a non-metal or metalloid to those atoms.", "Electrons between the atoms, as in an electride, count as an atom's unless the density has a maximum there.", "The values leave out spin–orbit coupling."], "structure": {"cell": {"a": 7.611, "c": 3.856}, "sites": [["Y", "3f", 0.4072, 0, 0], ["Rh", "1a", 0, 0, 0], ["Pt", "2d", "1/3", "2/3", 0.5], ["In", "3g", 0.7459, 0, 0.5]], "relaxed_in": "r²SCAN", "starting_structure": "a calculated one from the Open Quantum Materials Database"}, "values": {"mean_charges_e": {"Y": 1.73, "Rh": -1.33, "Pt": -1.9, "In": -0.02}, "mean_basin_volumes_Å3": {"Y": 15.4, "Rh": 22.8, "Pt": 29.3, "In": 22.0}}, "ground_state": {"method": "r²SCAN", "program": "our DFT code", "energy_above_hull_meV_per_atom": 0, "magnetic_order": "none"}, "run_times": {"this_property": ["Our DFT code, r²SCAN single point with Bader charges (9 atoms, 637 k-points): 31 s on 4 vCPUs (AMD EPYC)."]}}